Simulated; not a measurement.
{"formula": "Rh2VGe", "space_group": "I4/mmm", "property": "magnetocrystalline anisotropy and orbital moments", "method": {"name": "r²SCAN with spin–orbit coupling, in the projected form, by second variation, summed by tetrahedra", "program": "dft", "known_error": "On 20 ferromagnetic metals in our tests, given their measured structures and orders, it had the measured easy direction for 16 and the anisotropy constant within a factor of two for 10, but another order can reverse its sign. r²SCAN has no unique form for spins that can tilt. On 60 random magnets with small cells, in the DFT code but with smearing, older PAW data and coarser k-meshes, the spin–orbit part in its multicollinear form, which we trust less, differed from the projected form's by a median of 21%, and had the other sign for 6. In the projected form, second variation came within 10% of self-consistent runs for 56 of the 58 of those that had both."}, "notes": ["The anisotropy field is 2K/M, the magnetic hardness is √(K/μ₀M²), and the bound on the energy product is for a coercivity as large as that field.", "The anisotropy is for 0 K, and includes the dipolar energy. We haven't tested the orbital moments against measurements.", "The remaining notes are on the crystal's structure and ground state.", "r²SCAN can give a metal moments that are too large, or that the real one lacks, and can choose the wrong order."], "caution": "The crystal's structure or ground state is in some doubt; see the notes after the results.", "values": {"anisotropy_constant_MJ_per_m3": 0.65, "anisotropy_energy_meV_per_magnetic_atom": 0.22, "easy_axis": "c", "hard_axis": "[110]", "direction_is_clear_of_the_k_point_error": true, "anisotropy_field_T": 5.8, "magnetic_hardness_parameter": 3.24, "bound_on_the_energy_product_kJ_per_m3": 15, "spin_magnetisation_T": 0.28, "orbital_moments_μB": {"spins along c": {"Rh": 0.002, "V": 0.007}, "spins along [1 −1 0]": {"Rh": -0.001, "V": 0.008}}}, "structure": {"cell": {"a": 3.917, "c": 7.125}, "sites": [["Rh", "4d", 0, 0.5, 0.25], ["V", "2a", 0, 0, 0], ["Ge", "2b", 0, 0, 0.5]], "relaxed_in": "r²SCAN", "starting_structure": "a calculated one from the Alexandria database"}, "ground_state": {"method": "r²SCAN", "program": "dft", "energy_above_hull_meV_per_atom": 0, "magnetic_order": "ferromagnetic", "kind_of_order_is_decided_in_this_method": false}, "notes_on_the_results": {"notes": ["Spin–orbit coupling is added to the collinear state by second variation. In r²SCAN the spin moments within atomic spheres are Rh 0.04; V 1.54 and 0.74 μB.", "The easiest direction is c. Spins along [1 −1 0] cost 0.222 meV per magnetic atom more, and along [110], the hardest, 0.231. The barrier between the first two is K = 0.65 MJ/m³, to within about 0.02 from the k-points and how they are summed. The order has less symmetry than the crystal, and these directions are for one of its domains.", "In meV per magnetic atom, the energy along [1 −1 0] less that along c is made of +0.228 from spin–orbit coupling in second variation with smearing, −0.005 from removing the smearing and −0.001 from the dipolar fields between the atoms (without a sample's shape). Half the change in each element's spin–orbit energy is Rh +0.184, V +0.026, Ge +0.015. That splits what two elements cause together equally between them, and would add up to the first part if second order were exact.", "Orbital moments are means over a site's atoms, projected on orthogonalised (Löwdin) atomic orbitals, in second variation, and positive where parallel to the atom's spin.", "The dipolar part is summed over the spin density of the run without spin–orbit coupling. It leaves out each atom's field on itself, taking an atom to be all the points that lie nearest to it.", "In its projected form, r²SCAN sees the spin density only along the direction that is being tested, so a tilt of the spins away from that direction has no exchange field.", "The finest k-mesh has 1,960 points. The directions' energies are summed on it by tetrahedra, which have no smearing but converge more slowly with the k-mesh. The density, the spin and orbital moments and the elements' shares have a Gaussian smearing of 0.1 eV. The PAW data and the cutoff, of 495 eV, are the defaults of the DFT code.", "The remaining notes are on the crystal's structure and ground state.", "The magnetic order is undecided, since an order that lay near or below parallel spins in rougher runs has no final run on this structure.", "A distortion to a lower symmetry shifts atoms by up to 0.10 Å, which is averaged out in the structure that is given."]}, "run_times": {"this_property": ["r²SCAN single point (16 atoms, 245 k-points, spin-polarised): 35 s on 8 vCPUs (Intel Xeon).", "NumPy and SciPy, dipolar sum over the spin density: 6 s on 8 vCPUs (Intel Xeon).", "r²SCAN single point with force-theorem magnetic anisotropy, continued from the converged state (16 atoms, 245 k-points, 1,960-point k-mesh for the non-self-consistent bands, spin-polarised): 5.5 min on 8 vCPUs (Intel Xeon).", "Together these used 49 vCPU-minutes."]}}